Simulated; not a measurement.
{"formula": "Sr3Ag2Ge3", "space_group": "Cmcm", "property": "orbital make-up of the electronic states", "method": {"name": "r²SCAN, with Löwdin's projections of the states", "program": "our DFT code", "known_error": "In our tests on 61 crystals, our DFT code and VASP agreed within 0.05 eV on a centre and 1 point on a share nine times in ten, but another choice of orbitals often changes a share by 10 to 60% of itself, and typically moves a centre by 0.1 eV, or by 0.3 for an early metal's d and 0.7 for a metal's p."}, "notes": ["Our DFT code projects the states on free atoms' orbitals, made orthogonal by Löwdin's method, and our own script averages over energy, so counts and shares are approximate.", "A shell's centre is the mean energy of the middle 80% of its filled states, over all its element's atoms, and its marks are the means around their 10% and 90% points. Its count includes its share of the bonds, so a formally empty shell has one too.", "Energies are from the Fermi level, and states are counted down to −12 eV, or −17 for Ge 4s and Ge 4p. A shell may have gaps between its marks, so its centre is a mean and needn't be a level. Weight in a distant band can pull a mark far out, and the centre too.", "Densities of states are of both spins, and are converged to about 5%, except beside narrow peaks and in dips. Those at the Fermi level are averaged over about 0.1 eV, so beside a steep edge they take in its tail.", "The rest of the states lies in shells that aren't named, such as most elements' outer s, or in no orbital, as between the atoms. Most metals' empty p shells aren't projected on, so their neighbours' counts and shares take in part of that weight.", "The empty d shell of Sr is projected on for the shares, and not for the counts.", "The d shell of Sr is wide enough to take in part of the neighbours' states, so its weight at the Fermi level can be too high."], "values": {"filled_shells": {"Ag 4d": {"electrons_per_atom": 9.8, "centre_eV": -4.97, "lower_mark_eV": -5.3, "upper_mark_eV": -4.4}, "Ge 4s": {"electrons_per_atom": 1.6, "centre_eV": -8.09, "lower_mark_eV": -9.9, "upper_mark_eV": -3.9}, "Ge 4p": {"electrons_per_atom": 3.7, "centre_eV": -1.79, "lower_mark_eV": -4.9, "upper_mark_eV": -0.4}}, "states_at_the_fermi_level_per_eV_per_atom": 0.44, "mean_states_per_eV_per_atom_in_ranges_from_the_fermi_level": {"−1.5 to 0 eV": 0.59, "−0.3 to 0 eV": 0.49, "0 to 0.3 eV": 0.38, "0 to 1.5 eV": 0.29}, "shares_at_the_fermi_level_percent": {"Ge 4p": 57, "Sr 4d": 31, "Ag 4d": 4, "Ge 4s": 1, "the rest": 8}, "states_at_the_fermi_level_per_eV_per_atom_of_its_element": {"Sr 4d": 0.37, "Ag 4d": 0.068, "Ge 4s": 0.011, "Ge 4p": 0.67}}, "structure": {"cell": {"a": 4.586, "b": 11.414, "c": 16.058}, "sites": [["Sr", "4c", 0, 0.0874, 0.25], ["Sr", "8f", 0, 0.3665, 0.1012], ["Ag", "8f", 0, 0.34, 0.6123], ["Ge", "4c", 0, 0.7954, 0.25], ["Ge", "8f", 0, 0.0844, 0.0456]], "relaxed_in": "r²SCAN", "starting_structure": "a calculated one from the Alexandria database"}, "ground_state": {"method": "r²SCAN", "program": "our DFT code", "energy_above_hull_meV_per_atom": 28, "magnetic_order": "none"}, "notes_on_the_results": {"notes": ["Within 1.5 eV of the Fermi level the density of states, per eV and atom and averaged over about 0.1 eV, is highest (0.73) at −0.60 eV. It stays above half of that from −1.93 to +0.23 eV, which reaches beyond those 1.5 eV. Within 1.5 eV of the Fermi level it is lowest (0.079) at +0.90 eV."]}, "run_times": {"this_property": ["Our DFT code, r²SCAN single point with density of states, 2 runs (16 atoms, 192 k-points, 1,024-point k-mesh for the density of states): 66 to 67 s each on 16 vCPUs (AMD EPYC).", "Of these, the runs added for the analysis of the shells (methods run: r²SCAN) used 18 vCPU-minutes.", "Of these, the runs added for the analysis of the Fermi level (methods run: r²SCAN) used 18 vCPU-minutes.", "A calculation may also rest on runs that weren't added for it."]}}